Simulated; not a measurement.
{"formula": "LaAlGe2O7", "space_group": "P2_1/c", "property": "spin–orbit splittings at the band edges", "method": {"name": "r²SCAN with spin–orbit coupling", "program": "dft", "known_error": "In our tests on 11 semiconductors with no atom heavier than tellurium, r²SCAN's split-off energies were typically 5% under the measured ones (in Carrier and Wei, arXiv:cond-mat/0403409), while its gaps are usually too narrow, and its spin splittings have had only one test against measurement (Sakano et al., arXiv:1205.3005)."}, "notes": ["The bands, and so the gap, were made self-consistent with spin–orbit coupling, with no atom moved.", "The crystal has an inversion, which with time reversal keeps every level twofold, so no band's spins are split.", "Coordinates of k are in the reciprocal axes of the conventional cell.", "The remaining notes are on the crystal's structure and ground state.", "The gap in r²SCAN is typically 20 to 30% too narrow, by our tests."], "structure": {"cell": {"a": 7.322, "b": 6.57, "c": 12.871, "beta": 117.5}, "sites": [["La", "4e", 0.2381, 0.146, 0.4749], ["Al", "4e", 0.2153, 0.1056, 0.7308], ["Ge", "4e", 0.2062, 0.6557, 0.4482], ["Ge", "4e", 0.3019, 0.5927, 0.7174], ["O", "4e", 0.0029, 0.6661, 0.9112], ["O", "4e", 0.1647, 0.6784, 0.1874], ["O", "4e", 0.1991, 0.0513, 0.8623], ["O", "4e", 0.2273, 0.1123, 0.2759], ["O", "4e", 0.2442, 0.5069, 0.5717], ["O", "4e", 0.4053, 0.6812, 0.9749], ["O", "4e", 0.4312, 0.1239, 0.7019]], "relaxed_in": "r²SCAN", "starting_structure": "a calculated one from the Materials Project"}, "values": {"r²SCAN_gap_without_the_coupling_eV": 4.17, "r²SCAN_gap_with_the_coupling_eV": 4.17, "valence_top_at": "zone-boundary point k = (0.5, 0, 0)", "conduction_bottom_at": "Γ", "valence_spin_splitting_meV": 0, "valence_spin_splitting_coefficient_α_eV_Å": 0, "conduction_spin_splitting_meV": 0, "conduction_spin_splitting_coefficient_α_eV_Å": 0}, "ground_state": {"method": "r²SCAN", "program": "dft", "energy_above_hull_meV_per_atom": 2, "magnetic_order": "none"}, "notes_on_the_results": {"notes": ["Without the coupling, neither edge is a threefold level that lies clear of the other bands, so no split-off energy is given."]}, "run_times": {"this_property": ["r²SCAN+SOC single point with band energies (44 atoms, 18 k-points, with a search for the band edges over many further k-points): 42 s on 16 vCPUs (AMD EPYC)."]}}